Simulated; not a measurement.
{"formula": "MgCdSeS", "space_group": "P3m1", "property": "electronic permittivity and Born charges", "method": {"name": "HSE06 perturbation theory, with the ions held, on the structure from r²SCAN+rVV10", "program": "dft", "known_error": "In our tests of HSE06 on 19 crystals without moments, the electronic permittivity was typically 2% from the measured one, and at worst 35% too low."}, "notes": ["The indices and the reflectance, at normal incidence, hold well below the gap and above the vibrations, and the polarisability is by Clausius and Mossotti's relation. A single permittivity is a mean over directions, and the single index and the reflectance follow from the mean electronic permittivity. The principal indices are listed lowest first, and the birefringence is their spread.", "Tensors have x along a and y in the plane of a and b, and a Born tensor is that of the atom at its site's listed position, with a row for each direction of the field.", "The structure's stability wasn't tested in HSE06.", "The remaining notes are on the crystal's structure and ground state.", "The gap in r²SCAN+rVV10 is typically 20 to 30% too narrow, by our tests."], "values": {"electronic_permittivity": 4.66, "refractive_index": 2.16, "principal_refractive_indices": [2.151, 2.151, 2.176], "birefringence": 0.025, "reflectance_below_the_gap": 0.135, "electronic_polarisability_Å3_per_formula_unit": 13.4, "electronic_permittivity_tensor": [[4.63, 0, 0], [0, 4.63, 0], [0, 0, 4.73]], "born_charges_e": [{"site": "Mg", "mean": 1.92, "tensor": [[1.86, 0, 0], [0, 1.86, 0], [0, 0, 2.03]]}, {"site": "Cd", "mean": 2.16}, {"site": "Se", "mean": -1.87, "tensor": [[-1.82, 0, 0], [0, -1.82, 0], [0, 0, -1.98]]}, {"site": "S", "mean": -2.2}]}, "structure": {"cell": {"a": 4.176, "c": 6.747}, "sites": [["Mg", "1a", 0, 0, 0], ["Cd", "1b", "1/3", "2/3", 0.4843], ["Se", "1b", "1/3", "2/3", 0.876], ["S", "1a", 0, 0, 0.3619]], "relaxed_in": "r²SCAN+rVV10", "starting_structure": "a calculated one from the Open Quantum Materials Database"}, "ground_state": {"method": "r²SCAN+rVV10", "program": "dft", "energy_above_hull_meV_per_atom": 79, "magnetic_order": "none"}, "run_times": {"this_property": ["HSE06 single point (4 atoms, 75 k-points): 14 s on 16 vCPUs (Intel Xeon).", "HSE06 DFPT permittivity and Born charges with their ground state (4 atoms, 75 k-points, further k-points of its own for the field's response): 60 s on 16 vCPUs (Intel Xeon).", "Together these used 20 vCPU-minutes."]}}